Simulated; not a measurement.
{"formula": "Y5Ni2Al", "space_group": "I4/mcm", "property": "Bader charges", "method": {"name": "r²SCAN, with Bader's analysis of an all-electron density by linearised augmented plane waves (LAPW), on the structure that was relaxed by PAW", "program": "The DFT code, after a first analysis in the DFT code", "known_error": "LAPW is used since a first analysis by PAW showed a very flat density between the atoms. There a small change of the density can create, remove or multiply the electrons outside the atoms, and the DFT code warns that even a small error or strain can change an atom's charge by over 1 e. We give no figure for LAPW's own error, and these values are for one functional, one volume and one k-mesh, and for its default basis. A larger basis can still change or remove a faint maximum."}, "notes": ["A Bader charge is not an oxidation state: in a salt it's usually smaller, and in an alloy it also counts how the atoms share the space.", "Our own script averages the atoms' charges, and gives any maximum of the density on a bond between two like atoms of a non-metal or metalloid to those atoms.", "Electrons between the atoms, as in an electride, count as an atom's unless the density has a maximum there."], "caution": "The crystal's structure or ground state is in some doubt; see the notes after the results.", "values": {"mean_charges_e": {"Y": 1.3, "Ni": -2.0, "Al": -2.43}, "mean_basin_volumes_Å3": {"Y": 19.4, "Ni": 27.3, "Al": 40.8}, "electrons_outside_the_atoms_per_formula_unit": 0.08}, "structure": {"cell": {"a": 7.652, "c": 13.205}, "sites": [["Y", "4c", 0, 0, 0], ["Y", "16l", 0.1612, 0.6612, 0.138], ["Ni", "8h", 0.3757, 0.8757, 0], ["Al", "4a", 0, 0, 0.25]], "relaxed_in": "r²SCAN", "starting_structure": "a calculated one from the Alexandria database"}, "ground_state": {"method": "r²SCAN", "program": "dft", "energy_above_hull_meV_per_atom": 33, "magnetic_order": "ferromagnetic"}, "notes_on_the_results": {"notes": ["The density has maxima away from the nuclei, whose 0.08 electrons per formula unit belong to no atom.", "Those maxima are faint: on the way to a nearby nucleus the density falls by at most 0.46%. The charges of a formula unit's atoms add up to the electrons outside the atoms, and so depend on them too.", "No other run in this record confirms LAPW's figures.", "The LAPW run was spin-polarised, and its cell of 16 atoms ended with an absolute magnetisation of 1.59 μB, for the first analysis's 1.59. Its warning lost_moment compares with the moments that it began with.", "The remaining notes are on the crystal's structure and ground state.", "DFT often gives a metal weak moments that the real one lacks, so this one's may not be real."]}, "run_times": {"this_property": ["r²SCAN single point with Bader charges (16 atoms, 245 k-points, spin-polarised): 2.3 min on 16 vCPUs (Intel Xeon).", "r²SCAN all-electron LAPW single point with Bader charges (16 atoms, 245 k-points, spin-polarised): 24 min on 4 vCPUs (Intel Xeon).", "Together these used 2.2 vCPU-hours."]}}